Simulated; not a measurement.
{"formula": "ZrSiO4", "space_group": "I4_1/amd", "property": "a first look at the mean thermal expansion and, from orthorhombic up, each axis's", "method": {"name": "quasi-harmonic phonons in a learned potential, starting from the crystal as relaxed in r²SCAN", "program": "the learned potential PET-OMAD", "settings": {"potential": "PET-OMAD"}, "run_in": "PET-OMAD", "by_quantity": ["bulk modulus: PET-OMAD, Reuss's bound at 300 K, on a structure that the potential relaxed and DFT didn't", "Grüneisen parameter: PET-OMAD, quasi-harmonic to first order, on a structure that the potential relaxed and DFT didn't, at 300 K", "heat capacity: PET-OMAD, quasi-harmonic to first order, at constant pressure, on a structure that the potential relaxed and DFT didn't, at 300 K", "linear thermal expansion: PET-OMAD, quasi-harmonic to first order, on a structure that the potential relaxed and DFT didn't, at 300 K; a mean over directions", "mean linear thermal expansion: PET-OMAD, quasi-harmonic to first order, on a structure that the potential relaxed and DFT didn't; a mean over directions"], "in_general": "The potential, not DFT, relaxes the crystal, whose phonons are calculated with it pulled and pushed. Grüneisen's relation gives the expansion, at the volume of 0 K. A potential's phonons can change erratically with strain. Which axis expands most is often wrong. The potential gives the forces and stresses. Our own scripts relax the crystal and take its compliance and force constants by finite differences, phonopy interpolates those, and the scripts sum over the modes.", "caveats": ["In our test PET-OMAD ranked the axes rightly for only 11 of 22 crystals. It leaves out electrons, spins, defects, melting and other changes of phase, and any anharmonicity beyond the modes' shift with strain.", "This first-order formula was chosen here over the full quasi-harmonic one because it matched measured expansions better, and this crystal may have been among those compared."]}, "caution": "Some of these results are doubtful; see the notes after them.", "values": {"mean_linear_thermal_expansion_at_300_K_by_a_learned_potential_in_10⁻⁶/K": 2.9, "mean_linear_thermal_expansion_from_300_to_1000_K_by_a_learned_potential_in_10⁻⁶/K": 4.2, "mean_Grüneisen_parameter_at_300_K_by_a_learned_potential": 0.7, "thermal_pressure_coefficient_at_300_K_by_a_learned_potential_in_MPa/K": 1.8, "Reuss_bulk_modulus_at_300_K_by_a_learned_potential_in_GPa": "202.6 (and 208.2 at 0 K without vibrations)", "heat_capacity_at_constant_pressure_at_300_K_by_a_learned_potential_in_J/(K·mol_of_atoms)": 17.0, "thermal_expansion_along_a_at_300_K_by_a_learned_potential_in_10⁻⁶/K": 2.3, "thermal_expansion_along_b_at_300_K_by_a_learned_potential_in_10⁻⁶/K": 2.3, "thermal_expansion_along_c_at_300_K_by_a_learned_potential_in_10⁻⁶/K": 4.2}, "structure": {"origin_choice": 2, "cell": {"a": 6.624, "c": 5.988}, "sites": [["Zr", "4a", 0, 0.75, 0.125], ["Si", "4b", 0, 0.25, 0.375], ["O", "16h", 0, 0.066, 0.1959]], "relaxed_in": "r²SCAN", "starting_structure": "a measured one from the Crystallography Open Database"}, "notes_on_the_results": {"notes": ["Thermal expansion, quasi-harmonic to first order, in the learned potential PET-OMAD, which learned PBEsol. The potential itself relaxed the crystal, to 10.90 Å³ per atom, and every value here is for that structure, which DFT didn't relax. The phonons are on a dense mesh, with the crystal pulled and pushed a little. The axes are those of its cell in I4_1/amd, with a = 6.61 and c = 5.98 Å. The values along them are very unsure: the length of our pulls alone can part two equivalent directions by 10 × 10⁻⁶/K, as it did when hcp Zr was treated as orthorhombic. In our test PET-OMAD ranked the axes rightly for only 11 of 22 crystals. It leaves out electrons, spins, defects, melting and other changes of phase, and any anharmonicity beyond the modes' shift with strain.", "At 300 K the mean linear coefficient is 2.9 × 10⁻⁶/K: 2.3 across c and 4.2 along c. The mean coefficient is 0.7 at 100 K, 2.0 at 200 K, 3.6 at 400 K, 4.0 at 500 K, 4.4 at 700 K, 4.7 at 1000 K and 4.8 at 1300 K, and averages 4.2 from 300 to 1000 K. The modes and the stiffness are kept as at 0 K, so a real crystal's coefficient usually rises further when hot.", "At 300 K the coefficient is the mean Grüneisen parameter, 0.70, times the heat capacity, 2.57 J/(K cm³), over three times the bulk modulus, 203.5 GPa by Reuss's bound, all at the volume that zero-point motion gives at 0 K. The first two multiply to the thermal pressure coefficient, by which the pressure rises at fixed volume: 1.80 MPa/K.", "The lowest third of the modes, at 202 cm⁻¹ on average and with 52% of their kinetic energy on O, have a Grüneisen parameter of 0.26, and add 0.5 × 10⁻⁶/K to the mean coefficient. For the middle third (375 cm⁻¹, 74% on O) those are 1.10 and 1.7, and for the highest (796 cm⁻¹, 73% on O) 0.98 and 0.7.", "If the cell were held, the thermal pressure would grow by 1.62 across c and 2.51 along c, in MPa/K. The compliances that turn that into strain, at the volume of 0 K, are S₁₁ + S₁₂ = 2.88, S₁₃ = −0.93 and S₃₃ = 2.87 per TPa.", "Zero-point motion changes the static crystal's volume by +0.60%, and warming to 300 K by a further +0.12%. That takes the bulk modulus from the static crystal's 208.2 GPa to 202.6. The heat capacity at 300 K is 17.0 J/(K·mol of atoms) at constant volume, and 17.0 at constant pressure."], "on_the_method": {"caveats": ["The phonons are on a dense mesh, with the crystal pulled and pushed a little. The axes are those of its cell in I4_1/amd, with a = 6.61 and c = 5.98 Å. The values along them are very unsure: the length of our pulls alone can part two equivalent directions by 10 × 10⁻⁶/K, as it did when hcp Zr was treated as orthorhombic."]}}, "run_times": {"this_calculation": ["The learned potential PET-OMAD, relaxation (12 atoms): 8 s on 4 vCPUs (AMD EPYC).", "The learned potential PET-OMAD, relaxation, and quasi-harmonic phonons in supercells (12-atom unit cell): 85 s on 4 vCPUs (AMD EPYC).", "Together these used 6.2 vCPU-minutes."]}}